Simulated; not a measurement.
{"formula": "C12H8CdN4O2", "space_group": "P2_1/c", "property": "electric field gradients and quadrupole couplings", "method": {"name": "r²SCAN+rVV10", "program": "dft", "known_error": "In our tests on 74 crystals, 83 quadrupole couplings of various elements lay typically 10% from the measured ones, and within 25% four times in five, though small ones can be far off."}, "notes": ["The gradients are for atoms at rest. Vzz is the tensor's principal value of largest size. A coupling is the size of eQVzz/h, for the isotope's tabulated quadrupole moment Q (Stone, IAEA, INDC(NDS)-0833, 2021). A site's number counts its element's sites in the structure's order.", "Our tests had no ²H, and no ¹⁴N in a molecule. Where water or a CH₃, NH₃ or NH₄ group turns, a measured coupling is an average, and can be far smaller.", "The remaining notes are on the crystal's structure and ground state.", "The gap in r²SCAN+rVV10 is typically 20 to 30% too narrow, by our tests."], "caution": "Some of these results are doubtful; see the notes after them.", "values": {"sites": {"Cd": {"Vzz_1e21_V_per_m2": -12.4, "asymmetry": 0.39}, "C1": {"Vzz_1e21_V_per_m2": 3.17, "asymmetry": 0.74}, "C2": {"Vzz_1e21_V_per_m2": 2.87, "asymmetry": 0.12}, "C3": {"Vzz_1e21_V_per_m2": 2.84, "asymmetry": 0.69}, "C4": {"Vzz_1e21_V_per_m2": 3.51, "asymmetry": 0.21}, "C5": {"Vzz_1e21_V_per_m2": 2.8, "asymmetry": 0.12}, "C6": {"Vzz_1e21_V_per_m2": 2.44, "asymmetry": 0.55}, "O": {"Vzz_1e21_V_per_m2": -11.5, "asymmetry": 0.86, "isotope": "17O", "quadrupole_coupling_size_MHz": 7.14, "highest_NQR_line_MHz": 1.93}, "N1": {"Vzz_1e21_V_per_m2": -7.95, "asymmetry": 0.23, "Vzz_axis": "at 58° to its shortest bond (to C)", "isotope": "14N", "quadrupole_coupling_size_MHz": 3.93, "highest_NQR_line_MHz": 3.17}, "N2": {"Vzz_1e21_V_per_m2": 7.27, "asymmetry": 0.43, "Vzz_axis": "at 47° to its shortest bond (to C)", "isotope": "14N", "quadrupole_coupling_size_MHz": 3.59, "highest_NQR_line_MHz": 3.08}, "H1": {"Vzz_1e21_V_per_m2": 2.71, "asymmetry": 0.07, "isotope": "2H", "quadrupole_coupling_size_MHz": 0.188, "highest_NQR_line_MHz": 0.144}, "H2": {"Vzz_1e21_V_per_m2": 2.83, "asymmetry": 0.05, "isotope": "2H", "quadrupole_coupling_size_MHz": 0.195, "highest_NQR_line_MHz": 0.149}, "H3": {"Vzz_1e21_V_per_m2": 2.81, "asymmetry": 0.07, "isotope": "2H", "quadrupole_coupling_size_MHz": 0.194, "highest_NQR_line_MHz": 0.149}, "H4": {"Vzz_1e21_V_per_m2": 2.9, "asymmetry": 0.06, "isotope": "2H", "quadrupole_coupling_size_MHz": 0.2, "highest_NQR_line_MHz": 0.153}}}, "structure": {"cell": {"a": 5.26, "b": 10.531, "c": 10.496, "beta": 87.57}, "sites": [["Cd", "2a", 0, 0, 0], ["C", "4e", 0.0895, 0.2356, 0.1833], ["C", "4e", 0.2263, 0.1809, 0.7556], ["C", "4e", 0.2573, 0.0631, 0.2837], ["C", "4e", 0.3877, 0.2291, 0.8457], ["C", "4e", 0.4055, 0.1394, 0.3582], ["C", "4e", 0.4568, 0.644, 0.576], ["O", "4e", 0.2296, 0.6767, 0.556], ["N", "4e", 0.1023, 0.1094, 0.197], ["N", "4e", 0.4266, 0.0387, 0.9635], ["H", "4e", 0.0342, 0.7313, 0.89], ["H", "4e", 0.2094, 0.0793, 0.742], ["H", "4e", 0.2636, 0.5396, 0.7923], ["H", "4e", 0.4662, 0.5986, 0.0749]], "relaxed_in": "r²SCAN+rVV10", "starting_structure": "a measured one from the Crystallography Open Database"}, "ground_state": {"method": "r²SCAN+rVV10", "program": "dft", "energy_above_hull_meV_per_atom": 232, "magnetic_order": "none"}, "notes_on_the_results": {"notes": ["By Löwdin's projections, N1's p orbital along the axis of Vzz holds 1.60 electrons, and the two across it 1.17 each on average; N2's p orbital along the axis of Vzz holds 1.04 electrons, and the two across it 1.46 each on average. These counts move charge from anions to cations, so they compare only between sites with like neighbours, and to about 0.03 electron. In our tests such counts followed large changes of a gradient, but not always those of about 10%.", "Where the asymmetry is near 1, Vzz's sign and axis say little.", "The remaining notes are on the crystal's structure and ground state.", "Its volume ends 5% smaller than in the measured structure from which it began."]}, "run_times": {"this_property": ["r²SCAN+rVV10 single point with electric field gradients (54 atoms, 72 k-points): 22 s on 16 vCPUs (AMD EPYC).", "r²SCAN+rVV10 single point (54 atoms, 72 k-points): 30 s on 16 vCPUs (AMD EPYC).", "Together these used 14 vCPU-minutes."]}}